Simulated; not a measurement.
{"formula": "CsAsF4", "space_group": "P2_1", "property": "Bader charges", "method": {"name": "r²SCAN, with Bader's analysis of the density", "program": "our DFT code", "known_error": "In our tests on over 100 crystals, our DFT code's and VASP's mean charges of an element differed by 0.01 e in the median, and by about 0.3 e at most, in perchlorates, where our DFT code's match a calculation with all the electrons."}, "notes": ["Sites are numbered by element in the order of the structure's list, and are given only where an element's atoms differ by 0.05 e or more.", "A Bader charge is not an oxidation state: in a salt it's usually smaller, and in an alloy it also counts how the atoms share the space.", "Our own script averages the atoms' charges, and gives any maximum of the density on a bond between two like atoms of a non-metal or metalloid to those atoms.", "The remaining notes are on the crystal's structure and ground state.", "The gap of a halide in r²SCAN is typically 25 to 35% too narrow, by our tests."], "structure": {"cell": {"a": 6.611, "b": 4.809, "c": 8.495, "beta": 111.87}, "sites": [["Cs", "2a", 0.0985, 0, 0.282], ["As", "2a", 0.4565, 1.0081, 0.8086], ["F", "2a", 0.1544, -0.0049, 0.6623], ["F", "2a", 0.233, 0.4756, 0.0892], ["F", "2a", 0.4529, 0.6437, 0.7804], ["F", "2a", 0.4963, 0.586, 0.3769]], "relaxed_in": "r²SCAN", "starting_structure": "a measured one from the Crystallography Open Database"}, "values": {"mean_charges_e": {"Cs": 0.94, "As": 2.04, "F": -0.75}, "charges_of_unlike_sites_e": {"F1": -0.77, "F2": -0.77, "F3": -0.72, "F4": -0.71}, "mean_basin_volumes_Å3": {"Cs": 36.4, "As": 16.2, "F": 16.8}}, "ground_state": {"method": "r²SCAN", "program": "our DFT code", "energy_above_hull_meV_per_atom": 0, "magnetic_order": "none"}, "notes_on_the_results": {"notes": ["The basins leave out 5% of the cell, where the density is under 0.001 electrons per bohr³."]}, "run_times": {"this_property": ["Our DFT code, r²SCAN single point with Bader charges (12 atoms, 168 k-points): 41 s on 4 vCPUs (AMD EPYC)."]}}